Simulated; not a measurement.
{"formula": "V12CoSi3", "space_group": "Pmmm", "property": "electric field gradients and quadrupole couplings", "method": {"name": "r²SCAN", "program": "dft", "known_error": "In our tests on 74 crystals, 83 quadrupole couplings of various elements lay typically 10% from the measured ones, and within 25% four times in five, though small ones can be far off."}, "notes": ["The gradients are for atoms at rest. Vzz is the tensor's principal value of largest size. A coupling is the size of eQVzz/h, for the isotope's tabulated quadrupole moment Q (Stone, IAEA, INDC(NDS)-0833, 2021). A site's number counts its element's sites in the structure's order.", "The remaining notes are on the crystal's structure and ground state.", "r²SCAN puts the magnetic metals Cr, Fe and Co too low in energy beside many of their compounds, so one that has been made can seem unstable, most of all where that element is among its competing phases."], "caution": "Some of these results are doubtful; see the notes after them.", "values": {"sites": {"V1": {"Vzz_1e21_V_per_m2": -2.14, "asymmetry": 0.31, "Vzz_axis": "along a", "isotope": "51V", "quadrupole_coupling_size_MHz": 2.69, "highest_NQR_line_MHz": 0.571}, "V2": {"Vzz_1e21_V_per_m2": 3.91, "asymmetry": 0.04, "Vzz_axis": "along b (towards a neighbouring V)", "isotope": "51V", "quadrupole_coupling_size_MHz": 4.92, "highest_NQR_line_MHz": 1.05}, "V3": {"Vzz_1e21_V_per_m2": 5.18, "asymmetry": 0.35, "Vzz_axis": "along c (towards a neighbouring V)", "isotope": "51V", "quadrupole_coupling_size_MHz": 6.51, "highest_NQR_line_MHz": 1.38}, "V4": {"Vzz_1e21_V_per_m2": -0.69, "asymmetry": 0.92, "Vzz_axis": "along b", "isotope": "51V", "quadrupole_coupling_size_MHz": 0.872, "highest_NQR_line_MHz": 0.17}, "V5": {"Vzz_1e21_V_per_m2": 3.43, "asymmetry": 0.14, "Vzz_axis": "along a (towards a neighbouring V)", "isotope": "51V", "quadrupole_coupling_size_MHz": 4.31, "highest_NQR_line_MHz": 0.922}, "Co": {"Vzz_1e21_V_per_m2": 1.42, "asymmetry": 0.48, "isotope": "59Co", "quadrupole_coupling_size_MHz": 14.4, "highest_NQR_line_MHz": 3.01}, "Si1": {"Vzz_1e21_V_per_m2": -0.28, "asymmetry": 0.06}, "Si2": {"Vzz_1e21_V_per_m2": 0.13, "asymmetry": 0.12}}}, "structure": {"cell": {"a": 4.645, "b": 4.659, "c": 9.347}, "sites": [["V", "2m", 0, 0.2528, 0], ["V", "2n", 0, 0.2436, 0.5], ["V", "2s", 0.5, 0, 0.1168], ["V", "2s", 0.5, 0, 0.3693], ["V", "4x", 0.2505, 0.5, 0.248], ["Co", "1f", 0.5, 0.5, 0], ["Si", "1h", 0.5, 0.5, 0.5], ["Si", "2q", 0, 0, 0.2506]], "relaxed_in": "r²SCAN", "starting_structure": "a guess, made by putting other elements into another crystal's structure, and relaxing or resizing it with learned potentials"}, "ground_state": {"method": "r²SCAN", "program": "dft", "energy_above_hull_meV_per_atom": 6, "magnetic_order": "none"}, "notes_on_the_results": {"notes": ["By Löwdin's projections, V2's d orbitals hold 4.09 electrons, and dxy + dx²−y² − (dxz + dyz)/2 − dz² is −0.14, with z along the axis of Vzz; V3's d orbitals hold 4.08 electrons, and dxy + dx²−y² − (dxz + dyz)/2 − dz² is −0.31, with z along the axis of Vzz; V5's d orbitals hold 4.07 electrons, and dxy + dx²−y² − (dxz + dyz)/2 − dz² is −0.19, with z along the axis of Vzz. These counts move charge from anions to cations, so they compare only between sites with like neighbours, and to about 0.03 electron. A positive imbalance makes Vzz more positive, but uneven p orbitals, which aren't counted, often outweigh it.", "At Co, Si1 and Si2, a coarser mesh of k-points may change the gradient by up to a quarter, or by 0.04 × 10²¹ V/m² where it is small.", "Where the asymmetry is near 1, Vzz's sign and axis say little."]}, "run_times": {"this_property": ["r²SCAN single point with electric field gradients, 2 runs (16 atoms): 16 s (448 k-points) and 31 s (900 k-points) on 16 vCPUs (AMD EPYC).", "r²SCAN single point (16 atoms, 448 k-points): 22 s on 16 vCPUs (AMD EPYC).", "Together these used 18 vCPU-minutes."]}}